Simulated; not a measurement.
{"formula": "LaAuSn", "space_group": "F-43m", "property": "band gap under pressure", "method": {"name": "r²SCAN, from cells of slightly less and more volume with the shape and atoms relaxed, at 0 K", "program": "dft", "known_error": "In our tests of r²SCAN on nine mostly stiff crystals without moments, the gap's dE/d ln V was on average 1.0 eV from the measured one and its dE/dP 7 meV per GPa, though a soft crystal's error per GPa can be many times that."}, "notes": ["The remaining notes are on the crystal's structure and ground state.", "The ground state's two gaps alone don't show whether spin–orbit coupling has inverted the bands.", "In an intermetallic compound, boride, carbide or silicide of a transition metal, the gap in r²SCAN can be too wide as well as too narrow.", "With spin–orbit coupling a gap in r²SCAN is usually too narrow, unless the bands are inverted, so it needn't be nearer the real one than the gap without."], "caution": "Some of these results are doubtful; see the notes after them.", "values": {"gap_slope_with_pressure_meV_per_GPa": 12.9, "gap_slope_with_log_volume_eV": -0.97, "least_direct_gap_slope_with_log_volume_eV": -5.49, "hydrostatic_bulk_modulus_GPa": 75.1}, "structure": {"cell": {"a": 6.967}, "sites": [["La", "4a", 0, 0, 0], ["Au", "4c", 0.25, 0.25, 0.25], ["Sn", "4b", 0.5, 0.5, 0.5]], "relaxed_in": "r²SCAN", "starting_structure": "a calculated one from the Open Quantum Materials Database"}, "ground_state": {"method": "r²SCAN", "program": "dft", "energy_above_hull_meV_per_atom": 0, "band_gap_eV": 0.26, "band_gap_with_spin_orbit_eV": 0.11, "magnetic_order": "none"}, "notes_on_the_results": {"notes": ["With 1% less and more volume (steps of 0.01 in ln V), and the shape and atoms relaxed, the pressure changes by +0.77 and −0.73 GPa, which is a bulk modulus of 75.1 GPa.", "The r²SCAN gap changes by +10 meV when squeezed and by −10 meV when stretched, so dE/d ln V is −0.97 eV and dE/dP is 12.9 meV per GPa.", "The least direct gap changes by +55 meV when squeezed and by −55 meV when stretched, so its dE/d ln V is −5.49 eV and its dE/dP is 73.1 meV per GPa.", "A slope of under 1 eV in the volume is within the method's error, so even its sign is unsure.", "Spin–orbit coupling more than halves the gap in r²SCAN, so these values, which leave it out, may be far off."]}, "run_times": {"this_property": ["r²SCAN relaxation in a fixed cell, 3 runs (3 atoms, 432 k-points, 1 step): 5 to 7 s each on 4 vCPUs (AMD EPYC), summing to 18 s.", "r²SCAN single point with band energies, 3 runs (3 atoms, 7×7×7 k-mesh, bands at 70 k-points): 5 to 8 s each on 4 vCPUs (AMD EPYC), summing to 18 s.", "Together these used 2.4 vCPU-minutes."]}}